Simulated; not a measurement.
{"step": "TaCp2(NH)* → TaCp(NH)* + (Cp)*", "abbreviations": {"Cp": "cyclopentadienyl, C5H5"}, "face": "ε-TaN(10-11)", "about": "Part of a network of reactions for the thermal atomic layer deposition of TaN on itself. The slab was cut from the crystal at rev-vdW-DF2's lattice (a = 5.210, c = 2.913 Å), and is 9.2 Å thick, with its lowest 58% of atoms held and N outermost. In rev-vdW-DF2 it had the lowest surface energy of 12 endings with the film's own formula, of 4 low-index faces that aren't polar, each in its smallest cell. In rev-vdW-DF2's tests of this slab with Cl, CO and an adatom, a finer k-mesh than the energies' moved an energy of adsorption by up to 0.02 eV (0.7%), a wider cell (where the site was the same) by 0.006 eV (0.3%), and more held layers by 0.03 eV (1.1%), where the percentages are of those energies' mean size. Vibrations are taken on a rigid slab, so by the reduced mass the stretch of a bond to one of its N, other than H's, can be a quarter or more too low. The film is taken to be this form of the crystal, though it may grow in another, or be amorphous.", "method": "Plane-wave PAW DFT in our DFT code. rev-vdW-DF2 made the structures and vibrations, from starts that learned potentials proposed, and r²SCAN+rVV10, optB88-vdW and RPBE are single points on those structures. optB88-vdW is close kin to rev-vdW-DF2, so their agreement shows little, and RPBE has no dispersion, so it binds large fragments too weakly. A star marks what is adsorbed. Each fragment is alone in its cell on a clean face, where a film that grows is crowded and rough. Energies are electronic, with no zero-point energy unless they say so. The slab is Ta84N84, with its lowest 98 atoms held, in a cell of 1.96 nm² by 27.5 Å, with a dipole correction. Its k-mesh is 2×2 shifted for structures and 2×2 shifted for energies, which are extrapolated from a Gaussian smearing of 0.2 eV. Each energy had a search for lower electronic states. rev-vdW-DF2's also tested for a magnet, and the other methods have spin only where it found one. Wavenumbers are with the slab held still, so by the reduced mass the stretch of a bond to one of its atoms is too low, by up to about half where that atom is much the lighter. Reactants and products are each at their lowest found, and apart, from runs that aren't among those timed here. Atoms count as bonded within 1.22 times the sum of their covalent radii plus 0.1 Å, and hollows of different stacking aren't told apart.", "search": "The learned potential PET-MAD began 32 scans, and refined the lowest, which it also tried at 24 other places. Another learned potential climbed from 32 copies of the lowest tops. A second search began from a low pose of TaCp2(NH)* that DFT had relaxed. DFT tried 3 of the lowest paths, and a lower one may exist. Moves between sites and conformers are taken to be faster than the step. One calculator jumped between all these structures, which is the likely cause of any warning on its trajectory's energy.", "known_errors": ["Against 15 barriers of small molecules on Ru, Rh, Ir and NiAl, derived from measurements (three are those of functionals that match molecular beams, one of them RPBE), the mean absolute error was 0.41 eV (46% of the mean size) in rev-vdW-DF2, 0.50 (55%) in r²SCAN+rVV10, 0.35 (39%) in optB88-vdW and 0.16 (18%) in RPBE. On average rev-vdW-DF2 put the 7 from the gas 0.56 eV (77%) too low, the 5 splittings on the surface 0.29 eV (31%) too low and the 3 recombinations 0.28 eV (22%) too high. In rev-vdW-DF2, 29 differences between them of over 0.2 eV (0.87 on average) were 58% off, and 86% had the right sign. So rev-vdW-DF2 missed our pass mark (0.2 eV and 25%, with differences under 50% off and 85% right in sign). RPBE met it. Trends between faces are barely tested. No measured case had a halogen, a precursor or a large ligand, or was on Mo or a silicide.", "In all 26 whole reactions that were checked against tabulated enthalpies (of metal halides, carbonyls and RuO₄), all four methods put the way from the gaseous precursor to the film too far uphill, by a mean 1.6 to 1.9 eV a molecule (47% to 57% of the mean size). Their spread doesn't show this error, and how it's shared among the steps is unknown.", "A random 162 steps were searched again on PET-MAD alone, about three times as hard and from another seed. In rev-vdW-DF2 its top was over 0.1 eV lower (about 14% of a typical barrier) in 24, and that much higher in 11. Only 10 of the lower ones were converged saddles that lead to the products, and those were at most 0.5 eV lower.", "As a test of the program alone, VASP made r²SCAN+rVV10 single points on the same structures for 1099 steps of smaller fragments without spin. Its barriers differed from our DFT code's by a mean 0.004 eV (0.6% of their mean size), and by at most 0.03."], "outcome": "The top is a saddle that was converged on DFT's forces, with a negative curvature along its mode. DFT relaxations from its two sides gave the structures before and after it. Those could stop at 0.05 eV/Å, so either may be a shelf and no true minimum. The Ta–C distance is already 2.96 Å in the minimum before this saddle, which is past what counts as a bond. ", "top_above_the_reactants_eV": {"r²SCAN+rVV10": 0.77, "optB88-vdW": 0.57, "RPBE": 0.26}, "reaction_energy_eV": {"rev-vdW-DF2": -0.58, "r²SCAN+rVV10": -0.65, "optB88-vdW": -0.64, "RPBE": -0.75, "range": "0.17 eV, 26% of their mean size (0.07 eV without RPBE)", "signs": "agree"}, "rates": {"about": "By transition-state theory, at kT/h over the highest in free energy of the top and the two sides, with no tunnelling, diffusion or count of equivalent paths. Where two fragments meet, a constant is per site, and is to be multiplied by both coverages. The adsorbate's atoms vibrate harmonically on a rigid slab, with imaginary modes and those under 50 cm⁻¹ raised to that, which understates the entropy of what is loosely bound.", "°C": [200, 300, 400], "forward": {"rev-vdW-DF2_zero_point_change_to_the_top_eV": -0.06, "rev-vdW-DF2_prefactor_over_the_top_at_300_°C_per_s": "1.7e+14", "log10_rate_constant_per_s": {"rev-vdW-DF2": [6.3, 7.8, 8.8], "r²SCAN+rVV10": [6.6, 8.0, 9.0], "optB88-vdW": [8.7, 9.8, 10.5], "RPBE": [12.1, 12.5, 12.9], "range": [5.8, 4.7, 4.1], "range_without_RPBE": [2.4, 2.0, 1.7]}}, "backward": {"rev-vdW-DF2_zero_point_change_to_the_top_eV": 0.03, "rev-vdW-DF2_prefactor_over_the_top_at_300_°C_per_s": "1.2e+13", "log10_rate_constant_per_s": {"rev-vdW-DF2": [-1.9, 0.7, 2.6], "r²SCAN+rVV10": [-2.4, 0.4, 2.3], "optB88-vdW": [-0.2, 2.2, 3.8], "RPBE": [2.1, 4.0, 5.4], "range": [4.5, 3.6, 3.1], "range_without_RPBE": [2.2, 1.8, 1.5]}}}, "in_rev-vdW-DF2": {"apart": {"TaCp2(NH)*": "Ta to 2 N and 4 Ta; C to 2 Ta (×2); C to 1 N and 2 Ta; C to 1 Ta (×2); N to 2 Ta", "TaCp(NH)*": "Ta to 2 N and 4 Ta; C to 1 Ta; N to 2 Ta", "(Cp)*": "C to 1 Ta (×2); C to 2 Ta; C to 3 Ta"}, "along_the_path": {"before": {"eV_against_the_top_on_the_structures_mesh": -0.02, "parting_Ta1–C14_Å": 2.96, "bonded": "Ta to 1 N and 3 Ta; C to 1 Ta (×2); N to 2 Ta"}, "top": {"eV_against_the_top_on_the_structures_mesh": 0.0, "parting_Ta1–C14_Å": 3.06, "bonded": "Ta to 1 N and 3 Ta; C to 1 Ta (×3); N to 2 Ta"}, "after": {"eV_against_the_top_on_the_structures_mesh": -0.63, "parting_Ta1–C14_Å": 3.81, "bonded": "Ta to 1 N and 3 Ta; C to 1 Ta (×6); N to 2 Ta"}}, "at_the_top": {"bonds_to_the_slab_Å": {"Ta1–N(s)": [2.08], "Ta1–Ta(s)": [2.75, 2.96, 3.37], "C4–Ta(s)": [2.51], "C18–Ta(s)": [2.39], "C20–Ta(s)": [2.66], "N22–Ta(s)": [2.1, 2.27]}, "own_bonds_Å": {"Ta1–C2": 2.33, "Ta1–C4": 2.24, "C2–C4": 1.47, "Ta1–C6": 2.34, "C4–C6": 1.46, "Ta1–C8": 2.46, "C6–C8": 1.43, "Ta1–C10": 2.47, "C2–C10": 1.43, "C8–C10": 1.41, "C12–C14": 1.41, "C14–C16": 1.41, "C16–C18": 1.43, "C12–C20": 1.41, "C18–C20": 1.43, "Ta1–N22": 2.05}, "bader_charge_e": -0.89, "bader_charges_e": {"Ta1": 1.48, "C2": -0.19, "C4": -0.34, "C6": -0.18, "C8": -0.14, "C10": -0.14, "C12": -0.07, "C14": -0.08, "C16": -0.09, "C18": -0.28, "C20": -0.14, "N22": -1.46}, "work_function_eV": {"clean": 4.27, "with_it": 3.85}, "d_band_centre_of_the_bonded_atoms_when_clean_eV": 0.88, "largest_move_of_a_slab_atom_Å": 0.14, "wavenumbers_cm-1": "26i 64 74 85 92 114 124 131 149 154 158 274 285 307 338 342 440 572 581 603 610 649 675 713 743 746 772 787 789 804 810 812 824 832 873 874 892 908 933 975 980 991 1018 1023 1048 1050 1079 1116 1192 1219 1264 1331 1338 1342 1383 1403 1408 1421 2666 2978 3075 3097 3101 3116 3123 3135 3142 3159 3252", "structure_Å": "Ta1 0.00 0.00 1.42; C2 -0.85 -2.02 2.21; H3 -1.65 -2.60 1.76; C4 0.56 -2.13 1.84; H5 1.00 -3.00 1.27; C6 1.31 -1.35 2.82; H7 2.39 -1.25 2.85; C8 0.37 -0.78 3.73; H9 0.61 -0.13 4.56; C10 -0.93 -1.20 3.37; H11 -1.85 -0.90 3.87; C12 1.26 3.62 2.49; H13 0.26 3.97 2.76; C14 1.71 2.28 2.54; H15 1.13 1.44 2.93; C16 3.06 2.24 2.13; H17 3.71 1.37 2.13; C18 3.47 3.59 1.88; H19 4.51 3.92 1.86; C20 2.34 4.44 2.09; H21 2.35 5.52 2.09; N22 -0.93 1.67 0.68; H23 -0.54 2.49 1.17; Ta(s) 0.21 1.26 -1.25; Ta(s) -2.21 -1.20 -0.81; Ta(s) 1.09 -1.57 -0.55; N(s) 1.59 0.32 0.13; Ta(s) 3.13 4.12 -0.43; Ta(s) -2.56 2.25 -0.51"}}, "notes": ["Whatever has over nine atoms other than H is in a wider cell than the rest. Each energy is taken against its own cell's clean slab."], "run_times": ["a search for a fragment's poses with the learned potential PET-MAD (191 atoms): 2,851 s on 16 vCPUs (Intel Xeon).", "a search for a step's saddles with the learned potential PET-MAD, 2 runs (191 atoms): 2,187 to 4,222 s each on 16 vCPUs (AMD EPYC).", "rev-vdW-DF2 search for a saddle and its ends in our DFT code, with the learned potential PET-MAD choosing the steps, 5 runs (191 atoms): 3,518 to 11,943 s each on 16 vCPUs (AMD EPYC, Intel Xeon).", "rev-vdW-DF2 relaxation of a slab in our DFT code (168 atoms): 202 s on 16 vCPUs (Intel Xeon).", "a run of our DFT code that needed more memory, 2 runs (168 to 191 atoms): 312 to 628 s each on 16 vCPUs (AMD EPYC, Intel Xeon).", "rev-vdW-DF2 single point on a slab in our DFT code, with a search for lower electronic states, 2 runs (168 to 191 atoms): 593 to 890 s each on 32 vCPUs (AMD EPYC).", "r²SCAN+rVV10 single point on a slab in our DFT code, with a search for lower electronic states, 2 runs (168 to 191 atoms): 776 to 1,000 s each on 16 vCPUs (AMD EPYC, Intel Xeon).", "optB88-vdW single point on a slab in our DFT code, with a search for lower electronic states, 2 runs (168 to 191 atoms): 496 to 708 s each on 16 vCPUs (Intel Xeon).", "RPBE single point on a slab in our DFT code, with a search for lower electronic states, 2 runs (168 to 191 atoms): 250 to 431 s each on 16 vCPUs (Intel Xeon).", "rev-vdW-DF2 single point on a slab in our DFT code, with a search for lower electronic states (168 atoms): 192 s on 16 vCPUs (AMD EPYC).", "searches for saddles and their ends with a learned potential, and not DFT (191 atoms): 39 s on one shared H100.", "rev-vdW-DF2 force constants of an adsorbate by finite differences in our DFT code, 4 runs (191 atoms): 4,031 to 11,567 s each on 16 vCPUs (AMD EPYC, Intel Xeon)."]}